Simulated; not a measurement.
{"formula": "CaMg2FeH8", "space_group": "P-3m1", "property": "orbital make-up of the electronic states", "method": {"name": "r²SCAN, with Löwdin's projections of the states", "program": "our DFT code", "known_error": "In our tests on 61 crystals, our DFT code and VASP agreed within 0.05 eV on a centre and 1 point on a share nine times in ten, but another choice of orbitals often changes a share by 10 to 60% of itself, and typically moves a centre by 0.1 eV, or by 0.3 for an early metal's d and 0.7 for a metal's p."}, "notes": ["Our DFT code projects the states on free atoms' orbitals, made orthogonal by Löwdin's method, and our own script averages over energy, so counts and shares are approximate.", "A shell's centre is the mean energy of the middle 80% of its filled states, over all its element's atoms, and its marks are the means around their 10% and 90% points. Its count includes its share of the bonds, so a formally empty shell has one too.", "Energies are from the valence-band top, and states are counted down to −12 eV. A shell may have gaps between its marks, so its centre is a mean and needn't be a level. Weight in a distant band can pull a mark far out, and the centre too.", "The shares of the highest filled and the lowest empty state are means over any states that are degenerate with them. Those within 0.3 eV can differ, since a flatter band nearby can outweigh that state.", "The rest of the states lies in shells that aren't named, such as most elements' outer s, or in no orbital, as between the atoms. Most metals' empty p shells aren't projected on, so their neighbours' counts and shares take in part of that weight.", "The empty d shell of Ca is projected on for the shares, and not for the counts.", "The d shell of Ca is wide enough to take in part of the neighbours' states, so its weight in the filled states can be too high.", "The remaining notes are on the crystal's structure and ground state.", "The gap in r²SCAN is typically 20 to 30% too narrow, by our tests."], "values": {"filled_shells": {"Fe 3d": {"electrons_per_atom": 7.3, "centre_eV": -0.85, "lower_mark_eV": -3.6, "upper_mark_eV": -0.1}, "H 1s": {"electrons_per_atom": 1.5, "centre_eV": -3.38, "lower_mark_eV": -6.4, "upper_mark_eV": -1.4}}, "shares_within_0.3_eV_of_the_valence_band_top_percent": {"Fe 3d": 89, "H 1s": 5, "Ca 3d": 2, "the rest": 4}, "shares_within_0.3_eV_of_the_conduction_band_bottom_percent": {"Fe 3d": 50, "Ca 3d": 27, "H 1s": 14, "the rest": 10}, "shares_of_the_highest_filled_state_percent": {"Fe 3d": 96, "H 1s": 1, "the rest": 3}, "shares_of_the_lowest_empty_state_percent": {"Fe 3d": 53, "Ca 3d": 26, "H 1s": 12, "the rest": 8}}, "structure": {"cell": {"a": 4.429, "c": 6.167}, "sites": [["Ca", "1a", 0, 0, 0], ["Mg", "2d", "1/3", "2/3", 0.3695], ["Fe", "1b", 0, 0, 0.5], ["H", "2d", "1/3", "2/3", 0.0646], ["H", "6i", 0.1618, 0.8382, 0.6517]], "relaxed_in": "r²SCAN", "starting_structure": "a calculated one, made by putting other elements into a structure from the Materials Project or the Crystallography Open Database and relaxing it with the learned potential PET-OMat"}, "ground_state": {"method": "r²SCAN", "program": "our DFT code", "energy_above_hull_meV_per_atom": 6, "magnetic_order": "none"}, "run_times": {"this_property": ["Our DFT code, r²SCAN single point with density of states, 2 runs (12 atoms, 196 k-points, 2,025-point k-mesh for the density of states): 12 to 16 s each on 16 vCPUs (Intel Xeon).", "Of these, the runs added for the analysis of the shells (methods run: r²SCAN) used 4.3 vCPU-minutes.", "Of these, the runs added for the analysis of the band edges (methods run: r²SCAN) used 3.2 vCPU-minutes.", "A calculation may also rest on runs that weren't added for it."]}}